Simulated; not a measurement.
{"formula": "CoSb3", "space_group": "Im-3", "property": "the gap in a hybrid whose exact exchange follows the crystal's screening at every distance", "method": {"name": "a range-separated dielectric-dependent hybrid, starting from the crystal as relaxed in r²SCAN", "program": "dft", "run_in": "DD-RSH-CAM", "by_quantity": ["band gap: DD-RSH-CAM; without spin–orbit coupling, which may invert its bands"], "in_general": "DD-RSH-CAM (Chen et al., 2018, Phys. Rev. Materials 2, 073803) has full exact exchange at short range, and at long range a share 1/ε∞, by r²SCAN. Elements beyond Ni bring spin–orbit coupling, except beside some lanthanides. Zero-point motion is omitted. On 37 semiconductors without O or Cu, at measured cells, its mean error was 0.16 eV, and plain HSE06's 0.22. Many oxides' gaps are 0.5 to 1 eV too wide. The DFT code gives the permittivity, the screening and the levels. Our own scripts fit the range, and find the band edges, taking levels between the k-mesh's points from a like hybrid of shorter range.", "caveats": ["Where a band edge is made of d levels whose shell isn't full, DD-RSH-CAM's gap can be far too wide: by 1 to 3 eV in the monoxides from MnO to NiO (Liu et al., 2020, J. Phys.: Condens. Matter 32, 015502). In our tests it is 0.7 eV too wide in TiO₂, whose shell is empty, and in LiCoO₂, whose cobalt has no moment, it is 6.5 eV where HSE06 gives 4.2.", "If this gap lies between the filled and the empty d levels of Co, a hybrid may overstate it, since in pyrite HSE06 sets such levels over 1 eV farther apart than GW does (Zhang and Jiang, 2021, Front. Chem. 9, 747972)."]}, "notes": ["The DFT code calculated the crystal as relaxed in r²SCAN, with no atom moved, and made its orbitals self-consistent in the dielectric-dependent hybrid DD-RSH-CAM. Here its share of exact exchange falls from 100% at short range to 3.8% at long range, and the rest is PBE's. The share is half way down when two electrons are 0.37 Å apart.", "The share at long range is the inverse of the electronic permittivity, which by perturbation theory in r²SCAN is 26.6.", "If this gap lies between the filled and the empty d levels of Co, a hybrid may overstate it, since in pyrite HSE06 sets such levels over 1 eV farther apart than GW does (Zhang and Jiang, 2021, Front. Chem. 9, 747972).", "Where a band edge is made of d levels whose shell isn't full, DD-RSH-CAM's gap can be far too wide: by 1 to 3 eV in the monoxides from MnO to NiO (Liu et al., 2020, J. Phys.: Condens. Matter 32, 015502). In our tests it is 0.7 eV too wide in TiO₂, whose shell is empty, and in LiCoO₂, whose cobalt has no moment, it is 6.5 eV where HSE06 gives 4.2."], "caution": "Some of these results are doubtful; see the notes after them.", "structure": {"cell": {"a": 9.056}, "sites": [["Co", "8c", 0.25, 0.25, 0.25], ["Sb", "24g", 0, 0.1586, 0.334]], "relaxed_in": "r²SCAN", "starting_structure": "a measured one from the Crystallography Open Database"}, "values": {"band_gap_by_DD-RSH-CAM_in_eV": null, "excess_of_the_least_direct_gap_over_the_band_gap_by_DD-RSH-CAM_in_eV": null, "electronic_permittivity_by_r²SCAN": 26.62, "inverse_range_of_the_screening_in_Å⁻¹": 1.28}, "notes_on_the_results": {"notes": ["The inverse range, μ = 1.28 Å⁻¹, is fitted to the screening, as calculated at 1504 wavevectors in the random-phase approximation on r²SCAN's bands.", "Band gap in DD-RSH-CAM, without spin–orbit coupling: 0.61 eV, indirect, from Γ to P. The least direct gap is 1.11 eV, at Γ.", "The gap with the coupling isn't given. With the coupling, r²SCAN's gap is 0.40 eV, but it may be one between inverted bands, which this hybrid would misjudge. In an ordinary gap the coupling makes about the same change in r²SCAN and in the hybrid, and that couldn't be shown here."], "on_the_method": {"caveats": ["The gap with the coupling isn't given. With the coupling, r²SCAN's gap is 0.40 eV, but it may be one between inverted bands, which this hybrid would misjudge."]}}, "run_times": {"this_calculation": ["r²SCAN DFPT permittivity and Born charges with their ground state (16 atoms, 5×5×5 k-mesh, 10×10×10 k-mesh for the field's response in a reduced basis): 4.2 min on 16 vCPUs (AMD EPYC).", "RPA@r²SCAN dielectric matrix at one q-point with its ground state (16 atoms, 1 k-point, 1,549 empty bands, 150 eV screening cutoff): 45 s on 16 vCPUs (AMD EPYC).", "DD-RSH-CAM single point (16 atoms, 4×4×4 k-mesh): 2.4 min on 16 vCPUs (AMD EPYC).", "DD-RSH-CAM's screened stand-in single point with band energies (16 atoms, 4×4×4 k-mesh, bands at 4 k-points): 2.4 min on 16 vCPUs (AMD EPYC).", "r²SCAN+SOC single point with band energies (16 atoms, 32 k-points, with a search for the band edges over many further k-points): 13 min on 16 vCPUs (AMD EPYC).", "Together these used 6.0 vCPU-hours."]}}